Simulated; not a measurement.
{"formula": "Nb2RuAu", "space_group": "P4/mmm", "property": "relaxed structure and formation energy", "method": {"name": "r²SCAN", "program": "our DFT code", "known_error": "On alloys and other crystals with few anions or none in our tests, it missed measured formation enthalpies by 0.05 eV per atom and volumes by 1.5% on average. Its competing phases and elements may have used any of our builds. Put on one zero, their energies agreed within 0.13 meV per atom in nine of ten, but about one magnetic run in fifty ended in another state."}, "notes": ["A learned potential took the relaxation's first steps, and DFT finished it. No distortion of lower symmetry was looked for, except any that an order of spins or orbitals brings, so the crystal may be unstable against one.", "The values with spin–orbit coupling rest on a further run, with no atom moved. All the others leave it out. In our tests on six compounds, our DFT code and VASP differed by 0.01 eV per atom on average in the coupling's effect on the formation energy.", "The hull is built from a list of measured and predicted phases of these elements, in the same method. Most of those were relaxed by a learned potential and then loosely by DFT, which in a few left the potential's cell as it was.", "In our tests the cohesive energies of 22 transition metals missed by 0.4 eV per atom on average, and a compound carries its elements' errors in proportion.", "The states at the Fermi level are averaged over about 0.1 eV.", "The formation energy is relative to bcc Nb, hcp Ru and fcc Au.", "Our list of phases has no other structure of this formula, so none was compared."], "structure": {"cell": {"a": 4.023, "c": 4.028}, "sites": [["Nb", "2e", 0, 0.5, 0.5], ["Ru", "1a", 0, 0, 0], ["Au", "1c", 0.5, 0.5, 0]], "relaxed_in": "r²SCAN", "before_relaxation": {"source": "a calculated one from the Alexandria database", "space_group": "P4/mmm", "cell": {"a": 4.047, "c": 4.071}, "sites": [["Nb", "2e", 0, 0.5, 0.5], ["Ru", "1a", 0, 0, 0], ["Au", "1c", 0.5, 0.5, 0]]}}, "values": {"formation_energy_eV_per_atom": -0.198, "energy_above_hull_meV_per_atom": 49, "cohesive_energy_eV_per_atom": 5.84, "band_gap_eV": 0.0, "states_at_fermi_level_per_eV_per_atom": 0.69, "unenhanced_sommerfeld_coefficient_mJ_per_K2_per_mol_of_atoms": 1.62, "density_g_per_cm3": 12.32, "volume_Å3_per_atom": 16.3, "magnetic_order": "none", "formation_energy_with_spin_orbit_eV_per_atom": -0.227, "band_gap_with_spin_orbit_eV": 0.0, "states_at_fermi_level_with_spin_orbit_per_eV_per_atom": 0.69, "dimensions_of_bonding": 3, "is_polar": false, "nearest_neighbours_Å": {"Nb–Nb": 2.85, "Ru–Au": 2.85}, "neighbours": {"Nb": "4 Nb at 2.85 Å, 4 Ru at 2.85 Å and 4 Au at 2.85 Å [cuboctahedron]", "Ru": "4 Au at 2.85 Å and 8 Nb at 2.85 Å [cuboctahedron]", "Au": "4 Ru at 2.85 Å and 8 Nb at 2.85 Å [cuboctahedron]"}, "lowest_mixture_of_other_formulas": [{"formula": "NbRu", "space_group": "Immm", "share_of_atoms": 0.5, "formation_energy_eV_per_atom": -0.309, "structure_is_by_analogy": true}, {"formula": "Nb3Au2", "space_group": "I4/mmm", "share_of_atoms": 0.312, "formation_energy_eV_per_atom": -0.193, "structure_is_from": "the Materials Project"}, {"formula": "NbAu2", "space_group": "P6/mmm", "share_of_atoms": 0.188, "formation_energy_eV_per_atom": -0.168, "structure_is_from": "the Materials Project"}], "energy_above_that_mixture_meV_per_atom": 49}, "notes_on_the_results": {"notes": ["No lower state came from starting with parallel or opposed spins."]}, "run_times": {"relaxation_and_ground_state": ["The learned potential PET-MAD, first guess at the structure, which DFT may not use (4 atoms): 10 s on 4 vCPUs (AMD EPYC).", "Our DFT code, r²SCAN single point, 15 runs: from 5 s (4 atoms, 432 k-points, light settings) to 17 s (8 atoms, 6×6×6 k-mesh, spin-polarised, light settings) on 4 vCPUs (AMD EPYC), summing to 2.6 min.", "Our DFT code, r²SCAN relaxation (4 atoms, 588 k-points, 4 steps): 11 s on 4 vCPUs (AMD EPYC).", "Our DFT code, r²SCAN relaxation (4 atoms, 3,168 k-points, 5 steps): 26 s on 16 vCPUs (Intel Xeon).", "Our DFT code, r²SCAN single point with band energies (4 atoms, 686 k-points, bands at 292 k-points): 11 s on 4 vCPUs (AMD EPYC).", "Our DFT code, r²SCAN single point with density of states (4 atoms, 2,000 k-points): 14 s on 4 vCPUs (AMD EPYC).", "Our DFT code, r²SCAN+SOC single point with density of states (4 atoms, 2,000 k-points): 16 s on 16 vCPUs (AMD EPYC).", "Together these used 25 vCPU-minutes."]}}